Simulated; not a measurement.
{"formula": "LiGdF4", "space_group": "I4_1/a", "property": "relaxed structure and ground state", "method": {"name": "r²SCAN+D4", "program": "dft", "in_general": "The crystal is relaxed with density functional theory in a plane-wave PAW code, using r²SCAN+D4, with spin. That is r²SCAN, a meta-GGA functional, with the D4 correction for dispersion forces. DFT starts from a learned potential's guess (PET-MAD or PET-OMat) where that lies near the starting structure, and from the starting structure too where the guess goes far. A few collinear magnetic orders are tried wherever a moment survives, and the relaxation keeps the starting symmetry unless such an order lowers it. All this is at 0 K, for perfectly ordered crystals, without zero-point energy, spin–orbit coupling or a Hubbard U. D4 adds an attraction between pairs of atoms, whose strength goes by their elements, their numbers of neighbours and their estimated charges, and a term for triples. For many elements the pairs' strength can change abruptly with the number of neighbours, which put steps of up to 40 meV per atom in the energies of their measured crystals as we scaled the cells. Such steps turned up with Be, Na, Mg, K, Ca, Cr, Mn, Fe, Co, Ni, Rb, Sr, Tc, Ru, Pd, In, Sn, Cs, Ba, Eu, Re, Os, Tl and Pb, though seldom with some of them. Smaller ones, of up to about 7 meV per atom, also turned up with some of the other elements, most often Mo and W."}, "caution": "Some of these results are doubtful; see the notes after them.", "values": {"volume_Å3_per_atom": 12.3, "density_g_per_cm3": 5.41, "formation_energy_eV_per_atom": -4.022, "band_gap_eV": 6.59, "least_direct_gap_eV": 6.59, "magnetic_order": "antiferromagnetic", "net_spin_moment_μB_per_formula_unit": 0.0, "largest_atomic_spin_moment_μB": 6.87}, "structure": {"origin_choice": 2, "cell": {"a": 5.192, "c": 10.946}, "sites": [["Li", "4a", 0, 0.25, 0.125], ["Gd", "4b", 0, 0.25, 0.625], ["F", "16f", 0.1601, 0.0276, 0.7945]], "relaxed_in": "r²SCAN+D4", "starting_structure": "a calculated one, made by putting other elements into a structure from the Materials Project or the Crystallography Open Database and relaxing it with the learned potential PET-OMat", "before_relaxation": {"space_group": "I4_1/a", "origin_choice": 2, "cell": {"a": 5.285, "c": 11.048}, "sites": [["Li", "4a", 0, 0.25, 0.125], ["Gd", "4b", 0, 0.25, 0.625], ["F", "16f", 0.1624, 0.0298, 0.7948]]}}, "notes_on_the_results": {"notes": ["Relaxed LiGdF₄: space group I4_1/a, 12 atoms in the primitive cell, 12.30 Å³ per atom, 5.41 g/cm³", "Neighbours: Li has 4 F at 1.88 Å [LiF₄ tetrahedron, angles 103 to 124°]. Gd has 8 F (4 at 2.29 and 4 at 2.34 Å) [GdF₈ triangular dodecahedron]. F has 1 Li at 1.88 Å and 2 Gd at 2.29 and 2.34 Å. The shortest Li–Gd distance is 3.67 Å, Li–Li 3.77 Å and Gd–Gd 3.77 Å.", "Formation energy: −4.022 eV per atom, from bcc Li (space group Im-3m), ferromagnetic hcp Gd (space group P6_3/mmc) and F₂ molecules.", "Magnetism: undecided, since the lowest states are too close to rank with confidence. One has a net moment of 7.0 μB per formula unit, and the results here are for another, which is antiferromagnetic, with no net moment. Spins are opposed in all of the Gd–Gd pairs at 3.77 Å and in none at 5.19 Å. The spins form alternating (001) layers, 2.7 Å apart. The moments within atomic spheres, whose radii are about 0.4 of each atom's shortest bond and so grow with it, are Gd ±6.87 μB.", "This is the lowest state found from six collinear starts. On the structure relaxed from parallel spins, rougher runs with fewer k-points give the states these energies in meV per Gd, by the share of Gd–Gd pairs that are opposed: this order (all at 3.77 Å and none at 5.19 Å), −0.5; 3/4 at 3.77 Å and half at 5.19 Å, −0.4; half at 3.77 Å and all at 5.19 Å, −0.2; half at 3.77 Å and none at 5.19 Å, −0.2; parallel, 0. With the full k-points, and relaxed only where that promised a gain, this state lies 0.5 meV per Gd below parallel spins. This order promised next to none, so its structure is the one to which the parallel start relaxed. The gap depends on the order: in r²SCAN+D4 and on the same k-points, the other state, with a net moment of 7.0 μB per formula unit, has a gap that is 0.08 eV narrower. The list leaves out further states, from −0.1 up.", "Band gap (r²SCAN+D4): 6.59 eV, direct, at a point near k = (0.23, 0.29, 1). The conduction bands are as low at a point near k = (0.29, 0.29, 0), to within 0.01 eV. Here k is in the reciprocal axes of the conventional cell."]}, "run_times": {"this_calculation": ["r²SCAN+D4 single point, 7 runs (spin-polarised): from 5 s (12 atoms, 36 k-points, light settings) to 34 s (12 atoms, 245 k-points) on 4 vCPUs, summing to 82 s.", "r²SCAN+D4 single point, 3 runs (24 atoms, 32 k-points, spin-polarised, light settings): 5 to 8 s each on 16 vCPUs (AMD EPYC), summing to 19 s.", "r²SCAN+D4 relaxation (12 atoms, 75 k-points, spin-polarised, 6 steps): 11 s on 16 vCPUs (AMD EPYC).", "r²SCAN+D4 single point with band energies, 2 runs (12 atoms, 245 k-points, spin-polarised): 11 s (bands at 36 k-points) and 16 s (bands at 82 k-points) on 16 vCPUs.", "Together these used 21 vCPU-minutes."]}}